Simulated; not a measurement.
{"material": "amorphous SiO₂/largely crystalline HfO₂ with an oxide layer of 50% Dy and 50% In, at 3.6×10¹⁴ cations/cm²", "family": "thinner and thicker dipole layers between amorphous silica and largely crystalline hafnia", "design": {"dopant": "Dy", "codopant": "In", "share": 50, "cations": 4}, "added_cations_1e14_per_cm2": {"Dy": 1.81, "In": 1.81}, "method": "Learned potentials made this structure. NEP89 quenched the two films, and PET-MAD relaxed them, and then, with every mass set to 25 u, melted the middle of the stack at 5000 K, held it at 3200 K for 4.5 ps, cooled it to 1400 K in 9 ps and then to 100 K, and relaxed it. r²SCAN in our DFT code at 500 eV (PAW, Γ point, dipole correction) then relaxed it for up to 12 steps, towards 0.12 eV/Å. Atoms tagged 0 stayed where the potentials put them, and those tagged 2 moved as one body. The undoped stacks' and crystalline oxides' values were calculated beforehand in our DFT code, with the same PAW files. A threshold shift is the vacuum step of a blank, which is the same stack with a layer of HfO₂, less this stack's. The learned potential is poor for open 4f shells, so it melted Y in place of Dy, and only the DFT relaxation tells the two apart. There Dy is trivalent, with its 4f electrons held in the core, so their levels are left out of the gap. The blank's layer has as many cations as this one. What HSE06 adds to the blank is taken from a blank with eight. No cell was tested for whether bonds still join the silica to the hafnia.", "check_against_measurements": "At this dose the method failed its check. With La, Al and Y, mean shifts from the blank were 0.165 V off, where predicting no shift gives 0.166, though the three came out in the measured order. From the stack with no layer, which wasn't the check's zero, they were 0.05 V off. The measured values were interpolated or scaled from other doses, and the other elements and quantities are unchecked at this one. Measured with Dy alone, in other stacks: about −0.25 V from a 1 nm cap, of which an unknown share reached the interface (Van Elshocht et al., Journal of Vacuum Science and Technology B 27, 209, 2009). No measured shift was compared for In.", "limits": "There is no silicon channel, gate metal or fixed charge, and the layer was put at the interface by hand. The potentials have no explicit long-range electrostatics. PET-MAD's energies favour large dipoles more than r²SCAN's do, so it probably exaggerates differences between layers. The slab's free faces can set its gap. The melt's height is fixed by an assumed volume for each oxide, which the added thickness mostly repeats.", "note": "This is one small glass. Its step scatters from glass to glass by 0.6 to 1.2 V, depending on the layer, so only the mean of many is a prediction. A state's shares are as our DFT code divides it among the atoms, and another division would give other shares.", "caution": "Some of these results are doubtful; see the notes after them.", "zero_of_the_shifts": "The blank only adds HfO₂ to HfO₂, which should shift nothing, yet its vacuum step lies 0.21 ± 0.05 V from that of the stack with no layer, for an unknown cause. So the zero of these shifts is unsure by about that much, and those from the blank were mostly more negative than the measured ones. This layer's mean shift is negative from the blank and positive from the stack with no layer, so the calculation doesn't show which way it moves a threshold.", "threshold_shift_of_all_cells_V": {"mean": -0.118, "standard_error": 0.064, "cells": 128, "mean_from_the_stack_with_no_layer": 0.095}, "r2SCAN": {"vacuum_step_hafnia_less_silica_eV": 0.139, "slab_gap_eV": 3.706, "highest_filled_state_shares": {"O": 0.94, "Si": 0.0, "Hf": 0.05, "In": 0.0, "Dy": 0.0}, "lowest_empty_state_shares": {"O": 0.59, "Si": 0.13, "Hf": 0.07, "In": 0.19, "Dy": 0.02}, "threshold_shift_V": -1.468, "largest_force_left_eV_per_angstrom": 0.198, "dopants": {"Dy": {"effective_coordination_number": 5.48, "oxygen_bond_angstrom": 2.278, "share_of_its_oxygens_on_Si": 0.55, "share_of_its_oxygens_on_Hf": 0.45}, "In": {"effective_coordination_number": 4.27, "oxygen_bond_angstrom": 2.112, "share_of_its_oxygens_on_Si": 0.4, "share_of_its_oxygens_on_Hf": 0.6}}, "Si_O_Si_bridges": 42, "oxygens_on_one_Si": 11, "O_O_bonds": 0}, "structure_from_the_learned_potentials": {"cell_angstrom": [10.5, 10.5, 28.0], "elements": "O Si O O Si O O O Si O O O Si Si O O Si O O Si Si Si O O O O O O O Si Si O O Si O Si Si O Si O O O O O O O Si O O Si O Si O Si O Si O O O Si O O O Si O O Si Si O O O O O O Hf O O Hf O Hf O Hf O O Hf O O O O O O Hf O O Hf Hf O O Hf O Hf O O O O O O Hf Hf Hf O Hf O Hf Hf O Hf O O O O Hf O O O Hf Hf O O Hf O O O Hf O O Hf O O O Hf O O O O In Dy O Dy O In O O O", "tags": "1110100111100111100000000110110111001101000010001111101001101001000010112221222212112121221121211111221121111122211211221122122112221211122212211111111111", "positions_angstrom": [[0.117, 8.276, 12.512], [0.422, 8.654, 11.005], [5.922, 6.086, 9.21], [5.727, 4.44, 7.386], [5.079, 4.895, 15.107], [9.86, 3.636, 5.986], [4.069, 10.345, 7.724], [7.358, 7.855, 10.421], [0.311, 3.683, 10.942], [6.886, 3.824, 9.732], [5.604, 7.739, 12.49], [3.89, 1.062, 5.382], [5.192, 7.603, 6.17], [5.977, 1.052, 11.142], [0.848, 3.903, 12.425], [3.158, 5.93, 9.359], [1.551, 6.111, 9.362], [2.062, 2.992, 5.735], [9.553, 6.292, 6.144], [6.739, 4.906, 8.543], [4.602, 10.347, 6.179], [10.162, 10.208, 6.612], [0.714, 2.523, 7.922], [4.682, 3.587, 5.298], [3.867, 2.398, 7.641], [1.002, 4.674, 9.904], [2.208, 1.317, 12.512], [0.279, 1.008, 5.814], [8.838, 2.112, 9.072], [8.412, 8.578, 9.449], [3.622, 2.554, 6.021], [1.06, 7.349, 10.274], [5.129, 1.577, 12.38], [5.916, 8.358, 11.067], [6.201, 0.14, 6.347], [4.479, 6.776, 9.014], [0.297, 7.585, 13.993], [0.623, 1.966, 10.426], [4.22, 1.172, 8.666], [3.02, 1.156, 9.809], [7.399, 4.626, 5.41], [4.439, 8.884, 5.472], [8.222, 4.952, 7.857], [5.248, 6.187, 5.375], [5.528, 1.36, 9.569], [1.017, 6.368, 7.851], [5.783, 4.693, 5.793], [9.318, 7.638, 8.48], [0.239, 5.985, 13.862], [10.415, 4.407, 13.834], [1.463, 9.887, 10.854], [2.003, 0.884, 11.019], [0.68, 3.51, 14.903], [8.778, 4.847, 6.31], [6.141, 9.956, 11.21], [7.301, 9.563, 6.85], [8.658, 9.953, 6.071], [9.227, 3.788, 10.905], [5.334, 0.406, 16.955], [10.303, 7.266, 7.235], [7.462, 1.758, 11.259], [10.142, 0.188, 8.166], [4.367, 7.405, 7.54], [8.048, 2.873, 10.273], [7.586, 9.566, 8.452], [0.325, 8.695, 6.582], [10.347, 1.604, 8.933], [0.586, 2.57, 6.307], [8.901, 4.026, 13.565], [6.732, 8.081, 6.447], [9.546, 9.255, 10.388], [4.669, 8.029, 10.049], [8.801, 9.397, 20.688], [5.302, 6.674, 20.887], [1.802, 8.148, 22.273], [4.831, 5.176, 16.748], [3.544, 1.752, 22.696], [0.048, 0.312, 21.166], [5.295, 4.144, 20.69], [0.048, 5.56, 21.174], [5.933, 6.191, 14.698], [5.304, 8.147, 22.277], [3.52, 5.452, 19.038], [9.424, 7.333, 18.136], [7.05, 0.31, 21.174], [6.833, 8.107, 18.451], [7.048, 1.75, 22.702], [6.435, 2.968, 17.731], [0.052, 9.443, 22.64], [1.8, 6.673, 20.885], [9.494, 8.176, 14.762], [8.866, 5.472, 18.241], [1.798, 1.424, 20.881], [7.61, 1.368, 15.287], [8.796, 2.896, 22.278], [1.944, 9.179, 18.601], [4.65, 8.098, 16.51], [3.671, 8.055, 18.879], [7.297, 1.299, 17.409], [3.767, 2.972, 18.473], [1.796, 2.896, 22.274], [7.055, 9.443, 22.65], [2.09, 5.13, 16.89], [0.138, 5.019, 19.053], [3.551, 7.004, 22.696], [4.131, 9.678, 14.19], [1.504, 2.277, 17.643], [5.329, 4.345, 18.538], [0.106, 0.98, 17.125], [3.281, 6.693, 17.316], [0.048, 1.749, 22.698], [3.55, 5.56, 21.172], [8.801, 6.674, 20.886], [3.476, 1.377, 17.353], [1.879, 4.11, 18.473], [8.798, 1.427, 20.884], [8.574, 8.949, 18.665], [0.092, 0.379, 15.127], [3.554, 9.446, 22.648], [0.053, 7.001, 22.701], [3.563, 0.104, 18.987], [8.734, 9.942, 14.974], [5.307, 9.394, 20.692], [5.3, 1.423, 20.888], [7.006, 5.388, 19.066], [8.803, 8.147, 22.274], [7.049, 5.559, 21.175], [0.069, 10.282, 18.847], [6.83, 9.489, 14.501], [3.549, 0.31, 21.171], [7.039, 4.192, 22.651], [1.806, 9.395, 20.687], [3.379, 1.595, 15.304], [5.296, 2.898, 22.276], [8.69, 10.042, 16.93], [9.107, 2.154, 17.496], [5.23, 9.185, 18.306], [8.79, 4.146, 20.693], [7.053, 7.0, 22.702], [1.796, 4.145, 20.691], [5.403, 8.111, 14.443], [0.041, 4.192, 22.647], [3.545, 4.195, 22.648], [7.074, 0.126, 19.03], [1.694, 8.111, 14.568], [7.89, 3.529, 15.226], [2.522, 3.082, 13.938], [3.691, 4.776, 14.327], [5.445, 0.99, 14.442], [5.85, 3.453, 14.919], [2.193, 10.082, 14.742], [2.054, 10.361, 16.912], [1.582, 7.701, 17.468], [8.65, 4.897, 16.467]]}, "structure_after_r2SCAN": {"cell_angstrom": [10.5, 10.5, 28.0], "elements": "O Si O O Si O O O Si O O O Si Si O O Si O O Si Si Si O O O O O O O Si Si O O Si O Si Si O Si O O O O O O O Si O O Si O Si O Si O Si O O O Si O O O Si O O Si Si O O O O O O Hf O O Hf O Hf O Hf O O Hf O O O O O O Hf O O Hf Hf O O Hf O Hf O O O O O O Hf Hf Hf O Hf O Hf Hf O Hf O O O O Hf O O O Hf Hf O O Hf O O O Hf O O Hf O O O Hf O O O O In Dy O Dy O In O O O", "tags": "1110100111100111100000000110110111001101000010001111101001101001000010112221222212112121221121211111221121111122211211221122122112221211122212211111111111", "positions_angstrom": [[0.135, 8.304, 12.587], [0.414, 8.579, 11.037], [5.915, 6.081, 9.204], [5.727, 4.44, 7.386], [5.759, 4.759, 14.935], [9.86, 3.636, 5.986], [4.069, 10.345, 7.724], [7.328, 7.879, 10.382], [0.437, 3.606, 10.94], [6.971, 3.875, 9.775], [5.69, 7.643, 12.434], [3.89, 1.062, 5.382], [5.192, 7.603, 6.17], [5.958, 1.09, 11.126], [1.299, 3.796, 12.252], [3.148, 5.934, 9.351], [1.531, 6.059, 9.361], [2.062, 2.992, 5.735], [9.553, 6.292, 6.144], [6.739, 4.906, 8.543], [4.602, 10.347, 6.179], [10.162, 10.208, 6.612], [0.714, 2.523, 7.922], [4.682, 3.587, 5.298], [3.867, 2.398, 7.641], [0.969, 4.597, 9.796], [2.351, 1.037, 12.501], [0.279, 1.008, 5.814], [8.855, 2.141, 9.088], [8.416, 8.579, 9.448], [3.622, 2.554, 6.021], [0.984, 7.224, 10.342], [5.156, 1.672, 12.38], [5.899, 8.364, 11.052], [6.201, 0.14, 6.347], [4.479, 6.776, 9.014], [0.74, 7.459, 13.934], [0.663, 1.871, 10.415], [4.22, 1.172, 8.666], [3.034, 1.11, 9.797], [7.399, 4.626, 5.41], [4.439, 8.884, 5.472], [8.222, 4.952, 7.857], [5.248, 6.187, 5.375], [5.532, 1.412, 9.553], [1.017, 6.368, 7.851], [5.783, 4.693, 5.793], [9.318, 7.638, 8.48], [0.718, 5.868, 13.696], [11.083, 4.248, 13.794], [1.475, 9.769, 10.728], [2.035, 0.738, 10.994], [1.558, 3.432, 14.729], [8.778, 4.847, 6.31], [6.041, 9.983, 11.215], [7.301, 9.563, 6.85], [8.658, 9.953, 6.071], [9.342, 3.691, 11.02], [5.975, 0.201, 16.802], [10.303, 7.266, 7.235], [7.472, 1.74, 11.25], [10.142, 0.188, 8.166], [4.367, 7.405, 7.54], [8.108, 2.891, 10.328], [7.586, 9.566, 8.452], [0.325, 8.695, 6.582], [10.347, 1.604, 8.933], [0.586, 2.57, 6.307], [9.603, 3.695, 13.66], [6.732, 8.081, 6.447], [9.537, 9.203, 10.435], [4.648, 8.036, 10.038], [9.483, 9.079, 20.561], [5.983, 6.356, 20.761], [2.484, 7.831, 22.146], [5.54, 4.984, 16.594], [4.225, 1.435, 22.57], [0.73, -0.006, 21.04], [5.976, 3.827, 20.564], [0.73, 5.243, 21.047], [6.59, 6.079, 14.531], [5.985, 7.83, 22.151], [4.223, 5.184, 18.912], [10.182, 7.137, 18.106], [7.731, -0.008, 21.048], [7.508, 7.862, 18.265], [7.729, 1.432, 22.575], [7.12, 2.79, 17.429], [0.733, 9.126, 22.514], [2.481, 6.356, 20.758], [10.103, 7.939, 14.987], [9.565, 5.285, 18.177], [2.48, 1.107, 20.754], [8.199, 1.143, 15.19], [9.477, 2.579, 22.151], [2.6, 8.934, 18.435], [5.299, 7.899, 16.391], [4.331, 7.8, 18.754], [7.93, 1.052, 17.291], [4.465, 2.713, 18.3], [2.478, 2.578, 22.148], [7.736, 9.126, 22.524], [2.773, 4.886, 16.807], [0.827, 4.756, 18.937], [4.233, 6.686, 22.57], [4.708, 9.604, 14.194], [2.135, 2.026, 17.564], [6.01, 4.094, 18.381], [0.727, 0.751, 17.017], [3.965, 6.439, 17.204], [0.73, 1.431, 22.571], [4.231, 5.243, 21.045], [9.482, 6.357, 20.76], [4.093, 1.138, 17.193], [2.566, 3.847, 18.367], [9.48, 1.109, 20.758], [9.241, 8.72, 18.526], [0.648, 0.231, 15.0], [4.235, 9.128, 22.522], [0.734, 6.684, 22.575], [4.208, -0.158, 18.829], [9.346, 9.731, 14.836], [5.988, 9.077, 20.565], [5.981, 1.105, 20.761], [7.684, 5.103, 18.939], [9.484, 7.83, 22.148], [7.73, 5.242, 21.049], [0.727, 10.027, 18.715], [7.438, 9.305, 14.281], [4.23, -0.007, 21.044], [7.721, 3.874, 22.525], [2.487, 9.078, 20.561], [4.018, 1.524, 15.176], [5.977, 2.58, 22.15], [9.307, 9.848, 16.803], [9.733, 1.943, 17.364], [5.893, 8.94, 18.198], [9.472, 3.829, 20.567], [7.735, 6.682, 22.576], [2.478, 3.827, 20.564], [5.967, 7.983, 14.382], [0.723, 3.874, 22.521], [4.226, 3.878, 22.522], [7.7, -0.129, 18.908], [2.205, 8.05, 14.156], [8.507, 3.327, 15.311], [3.309, 2.927, 13.646], [4.358, 4.678, 14.173], [6.046, 0.853, 14.38], [6.521, 3.317, 14.698], [2.709, 9.997, 14.5], [2.661, 10.148, 16.73], [2.303, 7.5, 17.228], [9.397, 4.757, 16.39]]}, "notes_on_the_results": {"known_limit": "Where our DFT code holds a lanthanide's 4f shell in the core, it uses pslibrary's PAW files with an added f projector. That projector was set by agreement with VASP, so a repeat in VASP isn't wholly independent. "}, "run_times": ["melt and quench of 2 cells with the learned potential PET-MAD, 64 runs (154 atoms): 1,740 to 5,097 s each on 4 vCPUs (AMD EPYC, Intel Xeon).", "r²SCAN relaxation in our DFT code, 128 runs (154 atoms): 79 to 1,364 s each on 16 vCPUs (AMD EPYC, Intel Xeon).", "HSE06 single point in our DFT code, 4 runs (154 atoms): 399 to 471 s each on 16 vCPUs (AMD EPYC)."]}